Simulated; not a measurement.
{"subject": "Diffusion of one N adatom on Au(111)", "series": ["Adatoms on Au(111), in which the adatom changes", "N adatoms on metals' close-packed faces, in which the substrate's metal changes"], "substrate": "The cell has Au₆₄ and one adatom, in 11.60 × 11.60 Å at 60°, and is 22.6 Å high. It was cut from the fcc crystal (a = 4.101 Å in r²SCAN+rVV10), with close-packed rows along x, and its lowest 32 atoms are held. The clean slab was relaxed in each semilocal method, also from one random shake, which found nothing lower by over 0.02 eV. No other reconstruction was tried, whatever the real face does.", "method": {"r²SCAN+rVV10": "Plane-wave PAW in the DFT code, with a cutoff of 510 eV (the middle of a smooth one), 3 × 3 k-points centred on Γ, Gaussian smearing of 0.15 eV extrapolated to zero, and a dipole correction. Sites and saddles were run without spin, unless a test of each found a lower magnetic state. Each site and saddle is converged to 0.03 eV/Å on DFT's own forces, and each saddle's DFT curvature along its path is negative or nearly zero, unless a doubt says otherwise. Forces had an SCF tolerance of 1e-6 eV an atom, which is looser than the default. Each energy had the default, and the program's search for lower electronic states.", "PBEsol": "Converged in the same way at its own lattice constant (-0.4%), with a cutoff of 510 eV. Its points began at r²SCAN+rVV10's, and it had no search of its own for other sites or paths.", "RPBE": "Converged in the same way at its own lattice constant (+2.4%), with a cutoff of 510 eV. Its points began at r²SCAN+rVV10's, and it had no search of its own for other sites or paths.", "search": "The learned potential PET-MAD-S v1.6.0, corrected to this case's 12 r²SCAN+rVV10 points, proposed the structures. From 6 unlike places it found 2 sites and traced 2 paths between sites. Exchange with the surface's atoms isn't covered. Every energy here is DFT's, but which sites a saddle joins, and the stability of each point in other directions, rest on that corrected potential.", "left_out": "The energies have no zero-point or thermal part, and no spin–orbit coupling. The cell is neutral, and the surface has no defects but those named."}, "known_errors": ["Against 87 measured barriers on flat faces, mostly of metals, r²SCAN+rVV10's median error is 26% (0.08 eV), more often too high than too low, which misses our mark of 20%. Between cases that share an adatom or a substrate and differ by over 0.1 eV, it has the right order in 169 of 186 pairs, with a mean error of 47% of the mean difference. The measurements have errors too, and those of different laboratories sometimes differ severalfold. On the 67 that all three have, the median errors are 25% in r²SCAN+rVV10, 26% in PBEsol and 19% in RPBE.", "Against 26 measured adsorption energies of metal atoms, nearly all on metals, r²SCAN+rVV10's median error is 26% (0.53 eV; always guessing the measured median gives 15%), and it binds too strongly in 21. That misses our mark of 10%.", "A harder search from other starts, begun on another potential, was made for 24 random cases of this sort. It changed none of 31 barriers by over 0.03 eV, and 2 more had a value in only one of the searches. Rearranged structures are only met by chance, and it met one over 0.1 eV below the usual search's lowest in 1 of those cases. In one its lowest site was 1.6 eV (20%) higher.", "In 15 random cases on flat metals, two more layers with a finer k-mesh and more vacuum changed barriers by a mean of 0.01 eV (2% of their mean size) and at most 0.03 eV, and adsorption energies by a mean of 0.04 eV (1% or less of their mean size) and at most 0.14 eV. In 1 case the larger cell gave no barrier. In one more the two cells' lowest sites were unlike structures, 2.8 eV apart.", "In 11 random cases on flat metals, a wider cell changed barriers by a mean of 0.01 eV (3% of their mean size) and at most 0.07 eV, and adsorption energies by a mean of 0.04 eV (1% of their mean size) and at most 0.11 eV. In one more the two cells' lowest sites were unlike structures, 1.1 eV apart."], "meanings": "An adsorption energy is from the clean slab and the free atom, and is negative where the atom binds. A barrier for hopping is the highest saddle on the lowest route that was found from the adatom's lowest site to a copy of it, less that site's energy. A structure counts as rearranged, and not as a site, if an atom of the slab has left its place, or if the adatom lies over 2 Å below where it would touch the slab from above (by covalent radii).", "energies_eV": {"barrier for hopping, in the easiest direction": {"r²SCAN+rVV10": 0.665, "PBEsol": 0.687, "RPBE": 0.599}, "adsorption energy": {"r²SCAN+rVV10": -2.241, "PBEsol": -3.129, "RPBE": -2.238}}, "agreement_between_methods": ["The barrier for hopping spans 0.088 eV among these 3 methods, or 14% of their mean size.", "The adsorption energy spans 0.891 eV among these 3 methods, or 35% of their mean size.", "They agree on the sign of each energy that more than one of them gives."], "rates_per_second": {"about": "At 25, 100, 250 and 400 °C, for crossing one copy of that saddle from the site that its barrier counts from, by transition-state theory with no tunnelling or recrossing. Every method takes r²SCAN+rVV10's prefactors, which treat the adatom alone, on a held slab, as a quantum harmonic oscillator. The prefactors haven't been checked against measurements, and an error of 0.1 eV in a barrier changes a rate 49-fold at 25 °C and 5.6-fold at 400 °C.", "hopping, in the easiest direction": {"prefactor": "1.1e13, 1.1e13, 1.1e13, 1.0e13 (from vibrations of 11.7, 13.2 and 13.2 THz at the site, and 12.5 and 16.0 THz across the saddle)", "r²SCAN+rVV10": "6.4e1, 1.1e4, 4.1e6, 1.1e8", "PBEsol": "2.7e1, 5.7e3, 2.5e6, 7.5e7", "RPBE": "8.3e2, 8.8e4, 1.8e7, 3.4e8", "fastest_over_slowest": "31, 15, 7, 4.6"}}, "routes_in_r²SCAN+rVV10": {"barrier for hopping, in the easiest direction": "Routes of this height span the whole plane. On the corrected potential one of them has 2 moves, of 1.7 and 1.7 Å, and advances by (1.4, 2.5) Å."}, "sites_and_saddles_in_r²SCAN+rVV10": {"lowest site": {"place": "an fcc hollow (above no atom of the second layer)", "nearest_neighbours_A": "3 Au at 2.04", "height_over_the_clean_slab's_outermost_atom_A": 1.03, "most_displaced_atom_of_the_slab": "Au, by 0.18 Å", "adatom's_Bader_charge_e": -0.69, "adatom's_Hirshfeld_moment_muB": 0.0, "change_in_the_work_function_eV": 0.19, "atoms_around_the_adatom_A": "N 0.00 0.00 0.00; Au 0.00 1.82 -0.93; Au -1.58 -0.91 -0.93; Au 1.58 -0.91 -0.93; Au 2.95 1.70 -1.07; Au -2.95 1.70 -1.07; Au 0.00 -3.40 -1.07; Au -1.44 0.83 -3.38; Au 1.44 0.83 -3.38; Au 0.00 -1.66 -3.38"}, "saddle of the hop": {"energy_over_the_lowest_site_eV": 0.665, "place": "a bridge", "nearest_neighbours_A": "2 Au at 1.99", "height_over_the_clean_slab's_outermost_atom_A": 1.15, "most_displaced_atom_of_the_slab": "Au, by 0.25 Å", "adatom's_Bader_charge_e": -0.66, "adatom's_Hirshfeld_moment_muB": 0.0, "change_in_the_work_function_eV": 0.2, "adatom's_rough_share_of_the_motion_along_the_path": 0.84, "atoms_around_the_adatom_A": "N 0.00 0.00 0.00; Au -0.81 -1.47 -1.07; Au 0.87 1.43 -1.08; Au -2.07 1.20 -1.04; Au 2.21 -1.28 -1.10; Au -0.65 0.38 -3.51; Au -3.65 -1.32 -1.15; Au -0.68 3.82 -1.15; Au 0.81 -3.86 -1.18; Au 3.75 1.23 -1.18; Au 0.78 -2.11 -3.51; Au 2.22 0.38 -3.51"}, "other site 1": {"energy_over_the_lowest_site_eV": 0.241, "place": "an hcp hollow (above an atom of the second layer)", "nearest_neighbours_A": "3 Au at 2.03", "height_over_the_clean_slab's_outermost_atom_A": 1.07, "most_displaced_atom_of_the_slab": "Au, by 0.26 Å", "adatom's_Bader_charge_e": -0.69, "adatom's_Hirshfeld_moment_muB": 0.0, "change_in_the_work_function_eV": 0.19, "atoms_around_the_adatom_A": "N 0.00 0.00 0.00; Au 1.59 0.92 -0.87; Au 0.00 -1.84 -0.87; Au -1.59 0.92 -0.87; Au 0.00 0.00 -3.41; Au 2.95 -1.70 -1.08; Au -2.95 -1.70 -1.08; Au 0.00 3.41 -1.08"}}, "clean_surface": {"work_function_eV": {"r²SCAN+rVV10": 5.18, "PBEsol": 5.23, "RPBE": 4.95}, "top_layer's_d_band_centre_from_the_Fermi_level_eV": {"r²SCAN+rVV10": {"Au": -3.71}}}, "free_atom": {"moment_muB": {"r²SCAN+rVV10": 3.0, "PBEsol": 3.0, "RPBE": 3.0}}, "run_times": ["r²SCAN+rVV10 relaxation of a bulk metal in the DFT code (1 atoms): 8 s on 8 vCPUs (AMD EPYC).", "r²SCAN+rVV10 relaxation of a clean slab (64 atoms): 400 s on 16 vCPUs (AMD EPYC).", "search for sites and paths on the learned potential PET-MAD-S v1.6.0 (65 atoms): 108 s on 8 vCPUs (Intel Xeon).", "r²SCAN+rVV10 single points that steer the search in the DFT code, 2 runs (65 atoms): 135 to 218 s each on 16 vCPUs (AMD EPYC 9755, Intel Xeon 6975P-C).", "search for sites and paths on the learned potential PET-MAD-S v1.6.0, corrected to the DFT points so far, 3 runs (65 atoms): 75 to 152 s each on 8 vCPUs (AMD EPYC, Intel Xeon).", "r²SCAN+rVV10 points that settle a minimum, and its search for lower states, in the DFT code, 2 runs (65 atoms): 552 to 1,017 s each on 16 vCPUs (AMD EPYC).", "r²SCAN+rVV10 points that settle a saddle, and its search for lower states, in the DFT code (65 atoms): 958 s on 16 vCPUs (AMD EPYC).", "r²SCAN+rVV10 single point of a clean slab, with the search for lower states, in the DFT code (64 atoms): 573 s on 16 vCPUs (AMD EPYC).", "r²SCAN+rVV10 states of a free atom in the DFT code (1 atoms): 41 s on 8 vCPUs (AMD EPYC).", "r²SCAN+rVV10 single points for the adatom's vibrations in the DFT code, 2 runs (65 atoms): 240 to 485 s each on 16 vCPUs (AMD EPYC, Intel Xeon).", "PBEsol relaxation of a bulk metal in the DFT code (1 atoms): 7 s on 8 vCPUs (AMD EPYC).", "PBEsol relaxation of a clean slab, 2 runs (64 atoms): 18 to 185 s each on 16 vCPUs (AMD EPYC).", "PBEsol single point of a clean slab, with the search for lower states, in the DFT code (64 atoms): 234 s on 16 vCPUs (AMD EPYC).", "PBEsol states of a free atom in the DFT code (1 atoms): 15 s on 8 vCPUs (AMD EPYC).", "PBEsol points that settle a minimum, and its search for lower states, in the DFT code, 2 runs (65 atoms): 378 to 758 s each on 16 vCPUs (Intel Xeon).", "PBEsol points that settle a saddle, and its search for lower states, in the DFT code (65 atoms): 347 s on 16 vCPUs (AMD EPYC).", "RPBE relaxation of a bulk metal in the DFT code (1 atoms): 7 s on 8 vCPUs (AMD EPYC).", "RPBE relaxation of a clean slab, 2 runs (64 atoms): 19 to 195 s each on 16 vCPUs (AMD EPYC).", "RPBE single point of a clean slab, with the search for lower states, in the DFT code (64 atoms): 568 s on 16 vCPUs (AMD EPYC 9755).", "RPBE states of a free atom in the DFT code (1 atoms): 16 s on 8 vCPUs (AMD EPYC).", "RPBE points that settle a minimum, and its search for lower states, in the DFT code, 2 runs (65 atoms): 303 to 429 s each on 16 vCPUs (AMD EPYC, Intel Xeon).", "RPBE points that settle a saddle, and its search for lower states, in the DFT code (65 atoms): 466 s on 16 vCPUs (AMD EPYC)."]}